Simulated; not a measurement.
{"formula": "CuCo2O4", "space_group": "Imma", "property": "lattice thermal conductivity", "of": {"temperature_K": 600}, "method": {"name": "the phonons' Boltzmann equation with three-phonon, four-phonon and isotope scattering but none by electrons or spins, and wave-like tunnelling between branches, on forces from r²SCAN+U", "program": "The DFT code, phono3py 4.13 and FourPhonon 1.3, with our own scripts for the force constants", "known_error": "In our test of r²SCAN near 300 K on 44 crystals that are bonded in three dimensions, it lay typically 13% above single crystals' measured values and 50% above polycrystals', and one in ten was off by a factor of 2. None of those was a metal or a magnet, or held hydrogen."}, "notes": ["The conductivity is a mean over directions, for the perfect lattice as it is at 0 K, whether or not that survives to this temperature.", "The force constants were fitted to the forces in 100 randomly displaced supercells, without the long-range forces of Born charges, which need a gap.", "The forces are those of the ferromagnetic state that was calculated, at 0 K. Heat that the spins carry is left out, and so is their scattering of phonons. That scattering would lower the lattice's part, above all where the spins are disordered.", "The strongest bonds set the cubic forces' share, which says little of a loosely held atom.", "The carriers' medians are weighted by the heat that each mode carries, and that of the free path needn't be the product of the other two. These medians follow whichever modes still carry the heat, so more scattering can raise them.", "Branches are counted from the lowest at each wavevector.", "The phonons' mesh has 630 wavevectors, and a listed mode's share of the heat is that of all its equivalent wavevectors together. The modes nearest Γ also stand for the longer waves that the mesh misses, so their shares, and those of the lowest frequencies, depend on the mesh.", "Tunnelling between branches is in the conductivity, and is left out of the shares of the heat and of the medians.", "The crystal is taken as perfectly ordered, and any mixing of its elements on one kind of site, as in a solid solution, would usually lower the conductivity, and greatly if their masses differ widely.", "An element's sites are numbered in the order in which the structure lists them.", "The heat capacity and the diffusivity too are the vibrations' alone.", "The supercells' electrons are smeared by 0.2 eV, which weakens any anomaly that comes from the Fermi surface.", "Wavevectors q are in the reciprocal axes of the conventional cell.", "The remaining notes are on the crystal's structure and ground state.", "r²SCAN binds monovalent Cu in oxides too weakly against divalent Cu and the metal, by about 0.1 eV for each Cu atom in our test against measurement. So it makes Cu₂O unstable against CuO and Cu, though the real one is stable.", "r²SCAN+U can choose the wrong magnetic order, or give one to a crystal that really has none."], "caution": "Some of these results are doubtful; see the notes after them.", "structure": {"cell": {"a": 5.742, "b": 5.798, "c": 8.225}, "sites": [["Cu", "4a", 0, 0, 0], ["Co", "4c", 0.25, 0.25, 0.25], ["Co", "4e", 0, 0.25, 0.6247], ["O", "8h", 0, 0.0304, 0.2421], ["O", "8i", 0.2317, 0.25, 0.0186]], "relaxed_in": "r²SCAN+U (U = 2.3 eV on Co)", "starting_structure": "a calculated one from the Materials Project"}, "values": {"conductivity_W_per_m_K": 18, "conductivity_by_axis_W_per_m_K": {"a": 19, "b": 17, "c": 17}, "isotopically_pure_conductivity_W_per_m_K": 18, "conductivity_in_100_nm_grains_W_per_m_K": 10, "conductivity_by_axis_within_one_100_nm_grain_W_per_m_K": {"a": 11, "b": 9.8, "c": 9.6}, "frequency_below_which_heat_is_carried_in_100_nm_grains_cm-1": {"50%": 112, "90%": 280}, "percent_of_heat_by_the_lowest_three_branches_in_100_nm_grains": 72, "lattice_thermal_diffusivity_mm2_per_s": 4.6, "isochoric_heat_capacity_MJ_per_m3_K": 3.89, "heat_carriers": {"median_free_path_nm": 65, "median_speed_km_per_s": 3.8, "median_lifetime_ps": 16, "percent_of_heat_capacity_that_carries_half_the_heat": 0.8}, "frequency_below_which_heat_is_carried_cm-1": {"50%": 86, "90%": 227}, "percent_of_heat_by_frequency_cm-1": {"0 to 50": 20, "50 to 100": 40, "100 to 150": 23, "150 to 200": 4, "200 to 250": 5, "250 to 300": 3, "over 300": 5}, "percent_of_heat_by_branch": {"1": 23, "2": 33, "3": 27, "4": 2, "5": 2, "6": 0, "7 to 42": 13}, "modes_that_carry_the_most_heat": [{"branch": 3, "at": "q = (1/9, 0, 0)", "equivalent_wavevectors": 2, "frequency_cm-1": 47, "speed_km_per_s": 7.2, "lifetime_ps": 74, "percent_of_heat": 3.0}, {"branch": 3, "at": "q = (0, 1/7, 0)", "equivalent_wavevectors": 2, "frequency_cm-1": 59, "speed_km_per_s": 7.1, "lifetime_ps": 52, "percent_of_heat": 2.9}, {"branch": 3, "at": "q = (1/9, 0, 1/5)", "equivalent_wavevectors": 4, "frequency_cm-1": 75, "speed_km_per_s": 7.1, "lifetime_ps": 28, "percent_of_heat": 2.5}, {"branch": 3, "at": "q = (1/9, 1/7, 1/5)", "equivalent_wavevectors": 8, "frequency_cm-1": 93, "speed_km_per_s": 6.7, "lifetime_ps": 17, "percent_of_heat": 2.5}, {"branch": 3, "at": "q = (1/9, 1/7, 0)", "equivalent_wavevectors": 4, "frequency_cm-1": 70, "speed_km_per_s": 6.7, "lifetime_ps": 28, "percent_of_heat": 2.2}, {"branch": 2, "at": "q = (1/9, 1/7, 1/5)", "equivalent_wavevectors": 8, "frequency_cm-1": 53, "speed_km_per_s": 4.0, "lifetime_ps": 42, "percent_of_heat": 2.2}, {"branch": 1, "at": "q = (1/9, 1/7, 0)", "equivalent_wavevectors": 4, "frequency_cm-1": 42, "speed_km_per_s": 4.1, "lifetime_ps": 73, "percent_of_heat": 2.1}, {"branch": 3, "at": "q = (0, 0, 1/5)", "equivalent_wavevectors": 2, "frequency_cm-1": 55, "speed_km_per_s": 6.7, "lifetime_ps": 39, "percent_of_heat": 2.0}], "heat_capacity_weighted_anharmonic_linewidth_percent_of_frequency": 1.3, "cubic_forces_at_classical_thermal_displacements_percent_of_harmonic": 22, "four_phonon_percent_of_heat_carrying_phonons_scattering": 7, "tunnelling_percent_of_conductivity": 3}, "ground_state": {"method": "r²SCAN+U", "program": "dft", "energy_above_hull_meV_per_atom": 37, "magnetic_order": "ferromagnetic"}, "notes_on_the_results": {"notes": ["Those differ slightly, which adds to the error of any difference between the runs, and can by itself fail a check.", "In r²SCAN+U the crystal has no gap, or one of under 0.1 eV. Heat that electrons carry, which is most of a good metal's, is left out, and so is their scattering of phonons. In our test, InAs, InSb and black phosphorus, whose calculated gaps are under 0.1 eV, came within 13% of their measured conductivities. Cu, TiC and θ-TaN came within 15% of the lattice's part in published calculations that have that scattering, but W was 4 times as high. Al was about 2 to 3.5 times as high as published even without it. TiN, HfN, TaC and NbC, which were checked for their high values, were 4 to 9 times as high as published lattice parts.", "The conductivity would be 7% higher without four-phonon scattering, and 1% lower in the relaxation-time approximation.", "Our own correction for the longest sound waves, which phono3py's mesh samples poorly, gives 13% of the conductivity.", "The grains' walls are taken to scatter every phonon. The conductivity in grains includes 0.46 W/(m K) of tunnelling, which was calculated again with the walls' scattering added to the modes' widths. The values by axis within one grain include tunnelling.", "By the fitted force constants, the lowest optical mode at Γ is 189 cm⁻¹, moving the atoms mostly along b, with 90% of its kinetic energy on Co (90% on Co2); and the lowest mode of the waves that double the cell, at q = (0, 1/2, 1/2), is 99 cm⁻¹, moving the atoms mostly along a, with 50% of its kinetic energy on Co (30% on Co1 and 20% on Co2), 27% on O (15% on O1 and 12% on O2) and 23% on Cu. A mode can be low because its atoms are heavy, so these shares needn't show which atom is held most loosely.", "A separate calculation of its harmonic spectrum, by frozen waves, found no imaginary mode at its own wavevectors.", "The remaining notes are on the crystal's structure and ground state.", "One compound that might be among its lowest competing phases, Cu₅Co₁₉O₃₂ (structure by analogy, space group R3m, with 56 atoms in its primitive cell), went uncalculated, so the energy above the hull may be too low.", "Another structure of this formula, one from the Materials Project in space group I4_1/amd, lies 18 meV per atom below the crystal.", "The crystal comes out as a metal with its U, which suits insulators: a U favours moments, and an order of charges or orbitals that would open a gap can be missed."]}, "run_times": {"this_property": ["Drawing of randomly displaced supercells: 2 s on 4 vCPUs (AMD EPYC).", "r²SCAN+U single point, 103 runs (spin-polarised): from 86 s (42 atoms, 50 k-points) to 37 min (70 atoms, 30 k-points) on 16 vCPUs, summing to 12 h.", "r²SCAN+U single point, with its SCF unconverged (42 atoms, 50 k-points, spin-polarised): 7.4 min on 16 vCPUs (AMD EPYC).", "r²SCAN+U single point (42 atoms, 50 k-points, spin-polarised): 10 min on 32 vCPUs (AMD EPYC).", "phono3py and FourPhonon, phonon Boltzmann transport with three-phonon scattering and randomly sampled four-phonon processes, after a fit of force constants to given forces (14 atoms, 630 three-phonon q-points): 3.0 min on 16 vCPUs (AMD EPYC).", "Together these used 192 vCPU-hours."]}}